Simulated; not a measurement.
{"formula": "TlSO2Br", "space_group": "Pmmn", "property": "orbital make-up of the electronic states", "method": {"name": "r²SCAN+rVV10, with Löwdin's projections of the states", "program": "our DFT code", "known_error": "In our tests on 61 crystals, our DFT code and VASP agreed within 0.05 eV on a centre and 1 point on a share nine times in ten, but another choice of orbitals often changes a share by 10 to 60% of itself, and typically moves a centre by 0.1 eV, or by 0.3 for an early metal's d and 0.7 for a metal's p."}, "notes": ["Our DFT code projects the states on free atoms' orbitals, made orthogonal by Löwdin's method, and our own script averages over energy, so counts and shares are approximate.", "A shell's centre is the mean energy of the middle 80% of its filled states, over all its element's atoms, and its marks are the means around their 10% and 90% points. Its count includes its share of the bonds, so a formally empty shell has one too.", "What a shell has below the lowest energy that is counted, as in the 2s bands of N, O and F, is left out, so its count can be short.", "Energies are from the valence-band top, and states are counted down to −12 eV, or −17 for Tl 6s. A shell may have gaps between its marks, so its centre is a mean and needn't be a level. Weight in a distant band can pull a mark far out, and the centre too.", "The shares of the highest filled and the lowest empty state are means over any states that are degenerate with them. Those within 0.3 eV can differ, since a flatter band nearby can outweigh that state.", "The rest of the states lies in shells that aren't named, such as most elements' outer s, or in no orbital, as between the atoms.", "These states are calculated without spin–orbit coupling, which would split Br 4p and Tl 6p.", "The remaining notes are on the crystal's structure and ground state.", "The gap in r²SCAN+rVV10 is typically 20 to 30% too narrow, by our tests."], "values": {"filled_shells": {"Tl 6s": {"electrons_per_atom": 2.0, "centre_eV": -3.38, "lower_mark_eV": -5.0, "upper_mark_eV": -0.7}, "Tl 6p": {"electrons_per_atom": 0.6, "centre_eV": -2.9, "lower_mark_eV": -6.6, "upper_mark_eV": -1.1}, "S 3p": {"electrons_per_atom": 2.3, "centre_eV": -6.14, "lower_mark_eV": -7.5, "upper_mark_eV": -2.4}, "Br 4p": {"electrons_per_atom": 5.4, "centre_eV": -1.56, "lower_mark_eV": -3.7, "upper_mark_eV": -0.5}, "O 2p": {"electrons_per_atom": 4.7, "centre_eV": -4.34, "lower_mark_eV": -7.4, "upper_mark_eV": -2.0}}, "shares_within_0.3_eV_of_the_valence_band_top_percent": {"Br 4p": 60, "O 2p": 16, "S 3p": 7, "Tl 6s": 5, "Tl 6p": 1, "the rest": 11}, "shares_within_0.3_eV_of_the_conduction_band_bottom_percent": {"S 3p": 48, "O 2p": 34, "Br 4p": 7, "Tl 6p": 6, "the rest": 5}, "shares_of_the_highest_filled_state_percent": {"Br 4p": 63, "O 2p": 15, "S 3p": 6, "Tl 6s": 6, "the rest": 10}, "shares_of_the_lowest_empty_state_percent": {"S 3p": 51, "O 2p": 34, "Tl 6p": 8, "Br 4p": 2, "the rest": 5}}, "structure": {"origin_choice": 2, "cell": {"a": 5.26, "b": 5.906, "c": 7.279}, "sites": [["Tl", "2a", 0.25, 0.25, 0.242], ["S", "2a", 0.25, 0.25, 0.7473], ["Br", "2b", 0.25, 0.75, 0.4306], ["O", "4e", 0.25, 0.0434, 0.858]], "relaxed_in": "r²SCAN+rVV10", "starting_structure": "a calculated one, made by putting other elements into a structure from the Materials Project or the Crystallography Open Database and relaxing it with the learned potential PET-OMat"}, "ground_state": {"method": "r²SCAN+rVV10", "program": "our DFT code", "energy_above_hull_meV_per_atom": 50, "magnetic_order": "none"}, "notes_on_the_results": {"notes": ["The remaining notes are on the crystal's structure and ground state.", "The crystal's relaxation began in space group P2_1/m with 10 atoms in the primitive cell, and ended within 0.03 Å of the higher symmetry of space group Pmmn."]}, "run_times": {"this_property": ["Our DFT code, r²SCAN+rVV10 single point with density of states (10 atoms, 100 k-points, 880-point k-mesh for the density of states): 30 s on 16 vCPUs (Intel Xeon)."]}}